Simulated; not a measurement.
{"formula": "Bi2Mg4O9", "space_group": "P-3c1", "property": "point defect", "of": {"defect": "W on Bi's site"}, "method": {"name": "r²SCAN supercell at one k-point, searched from several starting structures in PBEsol, relaxed in VASP, given its energies by single points in our DFT code, corrected for its size, and set against HSE06's band edges", "program": "VASP 6.6.1 for the supercells' structures, with our DFT code for their energies, our DFT code for the band edges and the permittivity, and pydefect 0.10.1 for the correction", "known_error": "Twenty donors' levels were 0.15 eV from measured ones on average, but the seven deeper than 0.1 eV were 0.4 off and the worst 1.4; formation energies were 0.5 eV off for Schottky and Frenkel pairs, nearly all in halides, and a like calculation of neutral oxygen vacancies was 0.8 eV off. All those tests but the oxygen vacancies' had VASP's energies for the supercells, and not our DFT code's. The cells weren't relaxed again in our DFT code, which would usually change the energies only slightly."}, "notes": ["Charges from +1 to −1 were calculated, in a supercell of 120 atoms whose images lie 10.6 Å apart. There, at one mean-value k-point, away from Γ, VASP relaxed ten defect structures with PBEsol, and then, with r²SCAN, the best at each charge that the defect held. A relaxation stops, often at its first step in the second functional, once it is predicted to gain under 4 meV more in the first or 8 meV in the second, and that gain is counted. One that runs out of steps may have up to 50 meV left. The size correction (after Kumagai and Oba) uses a static permittivity of 9.8 to 13.7 by axis.", "Only the nearest neighbours are listed, so longer bonds may be left out. In such a compound of Bi, HSE06's gap may be too wide as well as too narrow, and the levels' depths err with it. The edges' error also passes into the formation energies of charged states, and of those with a shallow or localised carrier.", "Spin–orbit coupling is left out, though it is strong in the 5d shell of W, so any level or spin that involves that shell is less sure.", "The remaining notes are on the crystal's structure and ground state.", "The gap in r²SCAN is typically 20 to 30% too narrow, by our tests."], "caution": "Some of these results are doubtful; see the notes after them.", "structure": {"cell": {"a": 5.287, "c": 14.23}, "sites": [["Bi", "4c", 0, 0, 0.1406], ["Mg", "4d", "1/3", "2/3", 0.0166], ["Mg", "4d", "1/3", "2/3", 0.3124], ["O", "6f", 0.2966, 0, 0.25], ["O", "12g", 0.0298, 0.3704, 0.9163]], "relaxed_in": "r²SCAN", "starting_structure": "a calculated one from the Alexandria database"}, "values": {"host_band_gap_eV": 2.85, "stable_charges": [1, 0], "further_charges_may_be_stable": true, "transition_levels": [{"charges": "+1/0", "above_valence_band_eV": null, "below_conduction_band_eV": null}], "formation_energy_with_fermi_level_at_valence_band_top_eV": {"+1": -1.76, "0": null}, "formation_energy_with_fermi_level_in_mid_gap_eV": -0.33, "growth_for_these_energies": {"chemical_potentials_from_elements_at_0_K_eV": {"W": -9.73, "Bi": -3.09}, "in_equilibrium_with": ["solid MgO from the Materials Project", "solid Bi₄O₇ from the Materials Project", "solid Bi₂WO₆ from the Materials Project"]}}, "ground_state": {"method": "r²SCAN", "program": "our DFT code", "energy_above_hull_meV_per_atom": 0, "magnetic_order": "none"}, "notes_on_the_results": {"notes": ["Aligned by the mean electrostatic potential, HSE06's valence-band top lies 0.82 eV below r²SCAN's, and its conduction-band bottom 0.22 eV above r²SCAN's, whose gap is 1.81 eV with the supercell's settings. These values leave out spin–orbit coupling, which widens the ground state's gap by 0.04 eV. Unless it is said below, a deep level stays put while those edges move, so its depth changes by that edge's shift.", "The formation energies and levels are from single points in our DFT code with r²SCAN, at the same k-point, on the structures that VASP relaxed: the perfect cell's and the defect's at a charge of +1. The elements' energies are our DFT code's too, as the chemical potentials are. The structures, the spins, the orbitals that decide which states count, the trapped electron's binding and the band masses are VASP's. So are r²SCAN's own gap and band edges above.", "The level (+1/0) isn't settled: at a charge of 0, the search for a trapped electron found only one that has at most a quarter of its orbital on any one atom, and whose depth this method can't give. Such a carrier can still be a small polaron that one atom shares with its neighbours. By r²SCAN or r²SCAN+rVV10, with the self-interaction taken out, most that we examined had over two thirds of their orbital on seven atoms. It isn't known whether the defect can turn negative.", "At a charge of +1, it has 6 O at 1.82 to 2.10 Å, where Bi had 6 O at 2.05 to 2.21 Å.", "By these energies the crystal can't form from O₂ at 1000 K and 1 bar (−1.10 eV for O), so the growth that needs the least of that gas is taken, whether or not it is the best.", "Where W has a partly filled d or f shell, its levels are less sure, since r²SCAN misplaces such a shell. At a charge of −1 the extra electrons spread widely from each of the search's usual starting structures that settled in PBEsol, whose conduction band lies too low. So four distorted starting structures were relaxed again at a k-point where that band lies 0.49 eV higher. None gave a settled structure with those electrons localised in the gap. A DX centre isn't ruled out.", "These further numbers aren't settled. At a charge of 0 the search for a trapped electron found one that is bound by 0.34 eV, but only 21% of it lies on its leading atom. The distortion that traps the electron costs 0.79 eV, so that its light would peak at 1.71 eV.", "These numbers aren't settled, and are only for information. With the Fermi level at the valence-band top, the formation energy came out at 1.05 eV or less at a charge of 0. A bound isn't a run's energy, but that of the next charge with a weakly bound carrier added.", "With the Fermi level less than 1.76 eV above the valence-band top its energy is below zero, so it would form until it had pushed the Fermi level back."]}, "run_times": {"this_property": ["Our DFT code, HSE06 single point with band energies (30 atoms, 36 k-points, bands at 1 k-point): 78 s on 16 vCPUs (AMD EPYC).", "Our DFT code, r²SCAN single point with band energies (30 atoms, 72 k-points, bands at 4 k-points): 20 s on 4 vCPUs (AMD EPYC).", "Our DFT code, r²SCAN DFPT Γ-point phonons, permittivity and Born charges with their ground state (30 atoms, 50 k-points, further k-points of its own for the field's response): 2.0 min on 16 vCPUs (AMD EPYC).", "pydefect, finite-size charge corrections, 12 runs: 2 to 4 s each on 4 vCPUs, summing to 32 s.", "Our DFT code, r²SCAN single point, 2 runs (120 atoms, 1 k-point): 57 s and 68 s (charged cell) on 4 vCPUs (Intel Xeon).", "Its runs, timed or not, include those on the perfect crystal, and any on an element, but not those behind its hull of competing phases."]}}